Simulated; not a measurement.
{"formula": "Ca2Ge", "space_group": "Pnma", "property": "point defect", "of": {"defect": "Li on Ca's site", "site": ["Ca", "4c", 0.1531, 0.25, 0.5757]}, "method": {"name": "r²SCAN supercell at one k-point, searched from several starting structures in PBEsol, corrected for its size, and set against HSE06's band edges", "program": "VASP 6.6.1, with our DFT code for the band edges and the permittivity, and pydefect 0.10.1 for the correction", "known_error": "Twenty-four acceptors' levels were 0.26 eV from measured ones on average, and mostly too deep; formation energies were 0.5 eV off for Schottky and Frenkel pairs, nearly all in halides, and a like calculation of neutral oxygen vacancies was 0.8 eV off."}, "notes": ["Charges from +1 to −1 were calculated, in a supercell of 48 atoms whose images lie 11.8 Å apart. There, at one mean-value k-point, away from Γ, VASP relaxed nine defect structures with PBEsol, and then, with r²SCAN, the best at each charge that the defect held. A relaxation stops, often at its first step in the second functional, once it is predicted to gain under 4 meV more in the first or 8 meV in the second, and that gain is counted. One that runs out of steps may have up to 50 meV left. The size correction (after Kumagai and Oba) uses a static permittivity of 23 to 27 by axis. Of two sites it is on the one that is lowest at a charge of −1, by 0.27 eV in PBEsol. Its other charges were started only there, and on another site its levels may differ.", "Only the nearest neighbours are listed, so longer bonds may be left out."], "caution": "Some of these results are doubtful; see the notes after them.", "structure": {"cell": {"a": 7.654, "b": 4.832, "c": 9.015}, "sites": [["Ca", "4c", 0.0188, 0.25, 0.1768], ["Ca", "4c", 0.1531, 0.25, 0.5757], ["Ge", "4c", 0.2536, 0.25, 0.8966]], "relaxed_in": "r²SCAN", "starting_structure": "a calculated one from the Materials Project"}, "values": {"host_band_gap_eV": 0.74, "stable_charges": [0, -1], "transition_levels": [{"charges": "0/-1", "above_valence_band_eV": 0.01, "below_conduction_band_eV": 0.73, "kind": "shallow acceptor"}], "formation_energy_with_fermi_level_at_valence_band_top_eV": {"0": 0.45, "-1": 0.46}, "formation_energy_with_fermi_level_in_mid_gap_eV": 0.09, "growth_for_these_energies": {"favours_the_defect": "most", "chemical_potentials_from_elements_at_0_K_eV": {"Li": -0.27, "Ca": -0.64}, "in_equilibrium_with": ["solid LiCa₃Ge₃ from our own calculations", "solid Li₂CaGe from OQMD"]}}, "ground_state": {"method": "r²SCAN", "program": "our DFT code", "energy_above_hull_meV_per_atom": 0, "magnetic_order": "none"}, "notes_on_the_results": {"notes": ["Aligned by the mean electrostatic potential, HSE06's valence-band top lies 0.06 eV below r²SCAN's, and its conduction-band bottom 0.08 eV above r²SCAN's, whose gap is 0.60 eV with the supercell's settings. Unless it is said below, a deep level stays put while those edges move, so its depth changes by that edge's shift.", "The level (0/−1) is shallow: no deeper state of its hole was found by a search that began in PBEsol, and a hydrogen-like model with a calculated band mass of 0.39 free-electron masses binds it by under 0.01 eV.", "At a charge of −1, it has 4 Ge at 2.93 to 3.05 Å and 8 Ca at 3.37 to 3.54 Å, where Ca had 4 Ge at 2.99 to 3.07 Å and 7 Ca at 3.54 to 3.63 Å.", "With the Fermi level less than 0.28 eV below the conduction-band bottom its energy is below zero, so it would form until it had pushed the Fermi level back.", "Another form of this crystal is 1 meV per atom lower, so this one may be unstable to a distortion that this supercell can't hold.", "The remaining notes are on the crystal's structure and ground state.", "At its size, the gap in r²SCAN is typically 20 to 40% too narrow, by our tests, and can be under half the real one."]}, "run_times": {"this_property": ["Our DFT code, r²SCAN single point (12 atoms, 45 k-points): 9 s on 4 vCPUs (AMD EPYC).", "Our DFT code, HSE06 single point with band energies (12 atoms, 54 k-points, bands at 3 k-points): 2.9 min on 16 vCPUs (AMD EPYC).", "Our DFT code, r²SCAN single point with band energies (12 atoms, 72 k-points, bands at 4 k-points): 10 s on 4 vCPUs (AMD EPYC).", "Our DFT code, r²SCAN DFPT Γ-point phonons, permittivity and Born charges with their ground state (12 atoms, 120 k-points, further k-points of its own for the field's response): 1.8 min on 16 vCPUs (AMD EPYC).", "pydefect, finite-size charge corrections, 8 runs: 2 s each on 4 vCPUs (AMD EPYC), summing to 16 s.", "Its runs, timed or not, include those on the perfect crystal, and any on an element, but not those behind its hull of competing phases."]}}